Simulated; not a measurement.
{"formula": "Ca2RuIrO6", "space_group": "C2/m", "property": "band gap", "method": {"name": "HSE06, without phonons or spin–orbit coupling", "program": "The DFT code (and the DFT code for the ground state's spin–orbit coupling)", "known_error": "In our one test on a magnet of a 4d or 5d metal HSE06's gap was about 2 eV wider than the measured one, and in 44 magnetic insulators of 3d metals it missed by 0.7 eV on average."}, "notes": ["Whether the gap is direct is judged in the zone of the magnetic cell, which is twice as large as the crystal's primitive cell and folds its bands.", "HSE06 with spin–orbit coupling isn't set up here for magnets.", "Spin–orbit coupling, which is left out, may change this gap.", "The remaining notes are on the crystal's structure and ground state.", "The ground state's two gaps alone don't show whether spin–orbit coupling has inverted the bands.", "The magnetic orders were compared without spin–orbit coupling, which is strong on Ru and Ir, and can change which is lowest.", "r²SCAN can choose the wrong magnetic order, or give one to a crystal that really has none."], "caution": "Some of these results are doubtful; see the notes after them.", "values": {"band_gap_eV": 1.44, "gap_type": "indirect", "least_direct_gap_eV": 1.63, "band_gap_with_spin_orbit_eV": null}, "structure": {"cell": {"a": 9.762, "b": 3.158, "c": 7.287, "beta": 90.13}, "sites": [["Ca", "4i", 0.249, 0, 0.7519], ["Ru", "2a", 0, 0, 0], ["Ir", "2c", 0, 0, 0.5], ["O", "4i", 0.0743, 0, 0.2486], ["O", "4i", 0.3736, 0, 0.4517], ["O", "4i", 0.3732, 0, 0.052]], "relaxed_in": "r²SCAN", "starting_structure": "a calculated one, made by putting other elements into a structure from the Materials Project or the Crystallography Open Database and relaxing it with the learned potential PET-OMat"}, "ground_state": {"method": "r²SCAN", "program": "The DFT code, and the DFT code for spin–orbit coupling, in r²SCAN's locally collinear form", "energy_above_hull_meV_per_atom": 6, "band_gap_eV": 0.16, "band_gap_with_spin_orbit_eV": 0.28, "magnetic_order": "antiferromagnetic"}, "notes_on_the_results": {"notes": ["HSE06 can hold up moments and open a false gap in a compound of a 4d or 5d metal that is really a metal, as many ruthenates and molybdates are.", "The remaining notes are on the crystal's structure and ground state.", "In its magnetic order, a distortion strains the crystal by up to 0.5% and shifts atoms by up to 0.02 Å, which is averaged out in the structure that is given.", "The two runs' gaps are 0.28 eV with the coupling and 0.18 eV without it. The gap with the coupling is given as it stands, so its difference from the ground state's own gap includes the change of PAW data. With the coupling, single spins ended up to 25° from their starting order and axis, so its changes include that. The spins' common axis was held where it started, and another may be lower in energy.", "With spin–orbit coupling, Ir's spin density can point many ways within each atom, and r²SCAN has no unique form for that. The run with it takes the locally collinear form, which follows the spin's direction at each point. The gap and Ir's spin can depend strongly on that choice, and on the code. The projected form, which is the DFT code's default and takes only the spin along one axis, tends to give narrower gaps, and the multicollinear form wider ones. None is known to be the most accurate."]}, "run_times": {"this_property": ["HSE06 single point with band energies (20 atoms, 36 k-points, bands at 9 k-points, spin-polarised): 54 s on 16 vCPUs (AMD EPYC)."]}}